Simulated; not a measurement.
{"formula": "InAl2CrSe6", "space_group": "C2/c", "property": "band gap and magnetic moments under pressure", "method": {"name": "r²SCAN, from cells of slightly less and more volume with the shape and atoms relaxed, at 0 K", "program": "dft", "known_error": "In our tests of r²SCAN on nine mostly stiff crystals without moments, the gap's dE/d ln V was on average 1.0 eV from the measured one and its dE/dP 7 meV per GPa, though a soft crystal's error per GPa can be many times that, and those tests say nothing of a magnet's slopes."}, "notes": ["The remaining notes are on the crystal's structure and ground state.", "r²SCAN can choose the wrong magnetic order, or give one to a crystal that really has none."], "caution": "Some of these results are doubtful; see the notes after them.", "structure": {"cell": {"a": 12.554, "b": 11.523, "c": 6.676, "beta": 101.78}, "sites": [["In", "4e", 0, 0.2321, 0.25], ["Al", "8f", 0.1906, 0.0931, 0.7986], ["Cr", "4e", 0, 0.5888, 0.25], ["Se", "8f", 0.1097, 0.4198, 0.1179], ["Se", "8f", 0.128, 0.2678, 0.6216], ["Se", "8f", 0.1322, 0.0771, 0.1114]], "relaxed_in": "r²SCAN", "starting_structure": "a calculated one from the Alexandria database"}, "values": {"gap_slope_with_pressure_meV_per_GPa": null, "gap_slope_with_log_volume_eV": null, "least_direct_gap_slope_with_log_volume_eV": -2.51, "log_moment_slope_with_log_volume": 0.5, "hydrostatic_bulk_modulus_GPa": 63.0}, "ground_state": {"method": "r²SCAN", "program": "dft", "energy_above_hull_meV_per_atom": 78, "band_gap_eV": 1.03, "magnetic_order": "antiferromagnetic"}, "notes_on_the_results": {"notes": ["With 2% less and more volume (steps of 0.02 in ln V), and the shape and atoms relaxed, in the same magnetic order, the pressure changes by +1.32 and −1.20 GPa, which is a bulk modulus of 63.0 GPa. Each 1% of volume changes a by 0.39%, b by 0.33% and c by 0.30%, and the angles too.", "The r²SCAN gap changes by +49 meV when squeezed and by −58 meV when stretched. Those make no single slope. The squeezed side alone gives a dE/d ln V of −2.47 eV and the stretched side −2.89, and neither counts as a result.", "The least direct gap changes by +50 meV when squeezed and by −50 meV when stretched, so its dE/d ln V is −2.51 eV and its dE/dP is 39.8 meV per GPa.", "The integral of the spin density's size, which is 0.38 μB per atom, changes by −0.97% when squeezed and by +1.02% when stretched, so d ln m/d ln V is 0.50.", "The remaining notes are on the crystal's structure and ground state.", "Without a U, the gap in r²SCAN of a compound with moments on an open d shell can be several times too narrow."]}, "run_times": {"this_property": ["r²SCAN relaxation in a fixed cell, 7 runs (40 atoms, 54 k-points, spin-polarised): from 2.0 min (3 steps) to 3.6 min (6 steps) on 16 vCPUs (Intel Xeon), summing to 18 min.", "r²SCAN single point with band energies, 3 runs (40 atoms, 54 k-points, bands at 25 k-points, spin-polarised): 85 s to 1.8 min each on 16 vCPUs (Intel Xeon), summing to 5.0 min.", "Together these used 6.1 vCPU-hours."]}}